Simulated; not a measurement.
{"formula": "BH3Se", "space_group": "Pmc2_1", "property": "relaxed structure and formation energy", "method": {"name": "r²SCAN+rVV10", "program": "dft", "known_error": "On molecular and organic crystals with hydrogen in our tests, none with a Hubbard U, it put 14 formation energies 0.1 eV per atom below their measured enthalpies, and made volumes 5% too small, on average. Its competing phases and elements may have used any of our builds. Put on one zero, their energies agreed within 0.13 meV per atom in nine of ten, but about one magnetic run in fifty ended in another state."}, "notes": ["The hull is built from a list of measured and predicted phases of these elements, in the same method. Most of those were relaxed by a learned potential and then loosely by DFT, which in a few left the potential's cell as it was.", "The formation energy leaves out zero-point energy, which matters with so much hydrogen.", "A label such as H1 counts that element's sites, in the structure's order.", "The gap in r²SCAN+rVV10 is typically 20 to 30% too narrow, by our tests."], "structure": {"cell": {"a": 3.262, "b": 6.983, "c": 5.451}, "sites": [["B", "2a", 0, 0.2073, 0], ["H", "2a", 0, 0.0363, 0.0068], ["H", "2a", 0, 0.2926, 0.1905], ["H", "2b", 0.5, 0.4895, 0.8397], ["Se", "2b", 0.5, 0.2829, 0.7834]], "relaxed_in": "r²SCAN+rVV10", "before_relaxation": {"source": "a calculated one from the Open Quantum Materials Database", "space_group": "P2_1", "cell": {"a": 3.276, "b": 5.61, "c": 7.237, "beta": 90.9}, "sites": [["B", "2a", 0.0054, 0, 0.2891], ["H", "2a", 0.0028, 0.1875, 0.2086], ["H", "2a", 0.0111, 0.0027, 0.4549], ["H", "2a", 0.4956, 0.8554, 0.0122], ["Se", "2a", 0.4972, 0.2916, 0.7874]]}}, "values": {"formation_energy_eV_per_atom": -0.091, "energy_above_hull_meV_per_atom": 9, "cohesive_energy_eV_per_atom": 3.29, "band_gap_eV": 4.72, "gap_is_direct": true, "least_direct_gap_eV": 4.72, "density_g_per_cm3": 2.48, "volume_Å3_per_atom": 12.42, "magnetic_order": "none", "dimensions_of_bonding": 1, "is_polar": true, "nearest_neighbours_Å": {"B–H": 1.2, "H–Se": 1.47}, "neighbours": {"B": "2 H at 1.20 Å (118° apart) and 2 Se at 2.08 Å (Se–B–Se 103°)", "H1": "1 B at 1.20 Å", "H2": "1 B at 1.20 Å", "H3": "1 Se at 1.47 Å, facing 1 Se at 2.89 Å (Se–H···Se 135°)", "Se": "1 H at 1.47 Å and 2 B at 2.08 Å (B–Se–B 103°)"}, "lowest_mixture_of_other_formulas": [{"formula": "H2", "space_group": "I4/mmm", "share_of_atoms": 0.6, "formation_energy_eV_per_atom": -0.004, "structure_is_from": "the Materials Project"}, {"formula": "BSe", "space_group": "C2/m", "share_of_atoms": 0.4, "formation_energy_eV_per_atom": -0.238, "structure_is_from": "our own calculations"}], "energy_above_that_mixture_meV_per_atom": 7}, "notes_on_the_results": {"notes": ["DFT reaches this structure both by itself and after a learned potential has taken the relaxation's first steps. No distortion of lower symmetry was looked for, except any that an order of spins or orbitals brings, so the crystal may be unstable against one.", "The crystal's relaxation began in space group P2_1 with 10 atoms in the primitive cell, and ended within 0.03 Å of the higher symmetry of space group Pmc2_1.", "The strongest bonds, judged by their lengths, form chains, and the shortest contact between those is H–H at 2.37 Å. Between atoms other than H it is B–B at 3.98 Å.", "The formation energy is relative to α-rhombohedral B, H₂ molecules and trigonal Se.", "The crystal lies 9 meV per atom above another structure of this formula, one from Alexandria in space group Pmc2_1 too but with its atoms arranged differently. That structure has a formation energy of −0.100 eV per atom and 12.0 Å³ per atom, and is listed with 10 atoms in its primitive cell. On its own mesh of k-points, that structure's gap is 4.7 eV in r²SCAN+rVV10.", "No moments survive from a start with parallel spins.", "The band gap is direct, at a point near k = (0, 0.01, 0.47). The valence bands are as high at a point near k = (0.03, 0.19, 0.44), to within 0.01 eV. Here k is in the reciprocal axes of the conventional cell."]}, "run_times": {"relaxation_and_ground_state": ["The learned potential PET-MAD, first guess at the structure, which DFT may not use (10 atoms): 12 s on 4 vCPUs (Intel Xeon).", "r²SCAN+rVV10 single point, 2 runs (10 atoms, 72 k-points, spin-polarised): 14 s each on 4 vCPUs (Intel Xeon).", "r²SCAN+rVV10 relaxation, 2 runs (10 atoms): 8 s (288 k-points, 2 steps) and 10 s (72 k-points, 13 steps) on 16 vCPUs (Intel Xeon).", "r²SCAN+rVV10 relaxation, 3 runs (10 atoms): from 7 s (72 k-points, 2 steps) to 10 s (54 k-points, 7 steps) on 4 vCPUs (Intel Xeon), summing to 27 s.", "r²SCAN+rVV10 single point with band energies (10 atoms, 72 k-points, bands at 152 k-points): 7 s on 16 vCPUs (Intel Xeon).", "r²SCAN+rVV10 single point with band energies, 5 runs (10 atoms, 72 k-points): from 6 s (bands at 15 k-points) to 13 s (bands at 50 k-points) on 4 vCPUs (Intel Xeon), summing to 39 s.", "Together these used 14 vCPU-minutes."]}}